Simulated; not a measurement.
{"formula": "Ag2ZnIn2S5", "space_group": "Cm", "property": "spin–orbit splittings at the band edges", "method": {"name": "r²SCAN with spin–orbit coupling", "program": "dft", "known_error": "In our tests on 11 semiconductors with no atom heavier than tellurium, r²SCAN's split-off energies were typically 5% under the measured ones (in Carrier and Wei, arXiv:cond-mat/0403409), while its gaps are usually too narrow, and its spin splittings have had only one test against measurement (Sakano et al., arXiv:1205.3005)."}, "notes": ["The bands, and so the gap, were made self-consistent with spin–orbit coupling, with no atom moved.", "Coordinates of k are in the reciprocal axes of the conventional cell.", "The remaining notes are on the crystal's structure and ground state.", "r²SCAN puts Cu's and Ag's filled d levels too high, so such a compound's gap is typically 0.6 to 1.1 eV too narrow, and can close."], "caution": "Some of these results are doubtful; see the notes after them.", "values": {"r²SCAN_gap_without_the_coupling_eV": 0.6, "r²SCAN_gap_with_the_coupling_eV": 0.6, "valence_top_at": "near zone-boundary point k = (1, 0, 0)", "conduction_bottom_at": "Γ", "valence_spin_splitting_meV": 1, "valence_spin_splitting_coefficient_α_eV_Å": 0.13, "conduction_spin_splitting_meV": 0, "conduction_spin_splitting_coefficient_α_eV_Å": 0.09}, "structure": {"cell": {"a": 20.968, "b": 3.983, "c": 5.85, "beta": 106.11}, "sites": [["Ag", "2a", 0, 0, 0], ["Ag", "2a", 0.2121, 0, 0.2053], ["Zn", "2a", 0.4121, 0, 0.4126], ["In", "2a", 0.6036, 0, 0.6119], ["In", "2a", 0.8095, 0, 0.8001], ["S", "2a", 0.1068, 0, 0.8678], ["S", "2a", 0.3171, 0, 0.0668], ["S", "2a", 0.5037, 0, 0.2748], ["S", "2a", 0.7065, 0, 0.4745], ["S", "2a", 0.9033, 0, 0.6208]], "relaxed_in": "r²SCAN", "starting_structure": "a calculated one, made by putting other elements into a structure from the Materials Project or the Crystallography Open Database and relaxing it with the learned potential PET-OMat"}, "ground_state": {"method": "r²SCAN", "program": "dft", "energy_above_hull_meV_per_atom": 21, "magnetic_order": "none"}, "notes_on_the_results": {"notes": ["r²SCAN's gap with the coupling, 0.60 eV, is well under HSE06's with spin–orbit coupling, 1.24, which can make the spin splittings many times too large.", "Without the coupling, neither edge is a threefold level that lies clear of the other bands, so no split-off energy is given.", "Spins at the valence edge: the band's two branches lie 1.1 meV apart. The edge lies 0.004 Å⁻¹ from the zone-boundary point k = (1, 0, 0), where time reversal makes them meet, and under 1 meV higher than the band there. Near that point they part by 2αk, with a linear coefficient α of 0.13 eV Å along [0 1 0] and next to nothing across it. The spins keep mostly to one axis, along [2 0 1]. Their component along it makes up 100% of their squared length, with each direction of k weighted by its splitting squared.", "Spins at the conduction edge: the band's two branches lie within 1 meV of each other. Near Γ they part by 2αk, with a linear coefficient α of 0.09 eV Å roughly across [0 0 1] and next to nothing along it. The spins turn the opposite way to k as k goes round the point, in Dresselhaus's pattern. Their component along any one axis makes up at most 69% of their squared length, with each direction of k weighted by its splitting squared."]}, "run_times": {"this_property": ["r²SCAN+SOC single point with band energies (10 atoms, 60 k-points, with a search for the band edges): 3.9 min on 16 vCPUs (Intel Xeon)."]}}